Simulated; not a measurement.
{"formula": "Na2Ta4O11", "space_group": "R-3c", "property": "point defect", "of": {"defect": "Na on Ta's site", "site": ["Ta", "6b", 0, 0, 0]}, "method": {"name": "r²SCAN supercell at one k-point, searched from several starting structures in PBEsol, corrected for its size, and set against HSE06's band edges", "program": "VASP 6.6.1, with our DFT code for the band edges and the permittivity, and pydefect 0.10.1 for the correction"}, "notes": ["The remaining notes are on the crystal's structure and ground state.", "In a wide-gap oxide of Ti, V, Nb, Ta, Mo or W, the gap in r²SCAN is typically 0 to 15% below the measured edge of absorption, by our tests.", "With spin–orbit coupling a gap in r²SCAN is usually too narrow, so it needn't be nearer the real one than the gap without."], "caution": "Some of these results are doubtful; see the notes after them.", "structure": {"cell": {"a": 6.212, "c": 36.685}, "sites": [["Na", "12c", 0, 0, 0.1655], ["Ta", "6b", 0, 0, 0], ["Ta", "18e", 0.3633, 0, 0.25], ["O", "12c", 0, 0, 0.0939], ["O", "18e", 0.752, 0, 0.25], ["O", "36f", 0.0319, 0.2775, 0.5307]], "relaxed_in": "r²SCAN", "starting_structure": "a measured one from the Crystallography Open Database"}, "values": {"host_band_gap_eV": 5.01, "stable_charges": [0, -1, -4], "further_charges_may_be_stable": true, "transition_levels": [{"charges": "0/-1", "above_valence_band_eV": 1.65, "below_conduction_band_eV": 3.36}, {"charges": "-1/-4", "above_valence_band_eV": 1.71, "below_conduction_band_eV": 3.3}], "formation_energy_with_fermi_level_at_valence_band_top_eV": {"0": 6.56, "-1": 8.21, "-2": 10.81, "-3": 12.03, "-4": 13.35}, "formation_energy_with_fermi_level_in_mid_gap_eV": 3.32, "growth_for_these_energies": {"favours_the_defect": "most", "chemical_potentials_from_elements_at_0_K_eV": {"Na": -2.98, "Ta": -8.21}, "in_equilibrium_with": ["O₂ gas at 1000 K and 1 bar", "solid NaTaO₃ from the Materials Project"]}, "opposite_growth": {"chemical_potentials_from_elements_at_0_K_eV": {"Na": -1.75, "Ta": -0.64}, "in_equilibrium_with": ["solid NaTa₃O₈ (structure by analogy)", "solid NaTa₄O₈ from the Materials Project"], "adds_to_formation_energy_eV": 6.33}, "unpaired_electrons": {"0": 0, "-1": 1, "-4": 0}}, "ground_state": {"method": "r²SCAN", "program": "our DFT code", "energy_above_hull_meV_per_atom": 0, "magnetic_order": "none"}, "notes_on_the_results": {"notes": ["Charges from +2 to −4 were calculated, in a supercell of 102 atoms whose images lie 10.8 Å apart. There, at one mean-value k-point, away from Γ, VASP relaxed 26 defect structures with PBEsol, and then, with r²SCAN, the best at each charge that the defect held. A relaxation stops, often at its first step in the second functional, once it is predicted to gain under 4 meV more in the first or 8 meV in the second, and that gain is counted. One that runs out of steps may have up to 50 meV left. The size correction (after Kumagai and Oba) uses a static permittivity of 43 to 75 by axis. Of two sites it is on the one that is lowest at a charge of −4, by 0.43 eV in PBEsol. Its other charges were started only there, and on another site its levels may differ.", "Aligned by the mean electrostatic potential, HSE06's valence-band top lies 0.71 eV below r²SCAN's, and its conduction-band bottom 0.31 eV above r²SCAN's, whose gap is 3.99 eV with the supercell's settings. These values leave out spin–orbit coupling, which narrows the ground state's gap by 0.13 eV. Unless it is said below, a deep level stays put while those edges move, so its depth changes by that edge's shift.", "The level (−1/−4) takes more than one electron at once (negative U), and there the charge −2 lies 0.89 eV higher and −3 lies 0.39 eV higher.", "At a charge of −4, it has 6 O at 2.28 Å, where Ta had 6 O at 1.98 Å. At a charge of −1, with one unpaired electron and 94% of the atoms' spin on two O, it has 6 O at 2.20 to 2.39 Å, where Ta had 6 O at 1.98 Å, and lies 0.3 Å off the site, and one O atom has moved 1.6 Å off its site, and two O have formed a bond of 1.35 Å. At a charge of 0, it has 6 O at 2.17 to 2.40 Å, where Ta had 6 O at 1.98 Å, and lies 0.4 Å off the site, and one O atom has moved 1.7 Å off its site, and two O have formed a bond of 1.46 Å. At a charge of +1, with one unpaired electron and 89% of the atoms' spin on three O, it has 6 O at 2.15 to 2.47 Å, where Ta had 6 O at 1.98 Å, and lies 0.5 Å off the site, and one O atom has moved 1.5 Å off its site, and two O have formed a bond of 1.36 Å. At a charge of +2, with two unpaired electrons and 70% of the atoms' spin on three O, it has 6 O at 2.14 to 2.47 Å, where Ta had 6 O at 1.98 Å, and lies 0.6 Å off the site, and one O atom has moved 1.5 Å off its site, and two O have formed a bond of 1.35 Å.", "At a charge of 0 the defect can capture an electron from the conduction-band bottom, which frees 3.36 eV. Its luminescence isn't settled, since with the atoms held the charge of −1 didn't stay on the defect, so these numbers are only for information. The atoms then move, by 8.4 amu^½ Å in mass-weighted distance, and give 3.37 eV to phonons, which is more than that, so it gives off no light. Of that relaxation, 0.23 eV is the correction for the cell's size, mostly for the ions' polarisation beyond it. The motion and its forces are only those within the cell. By the forces that set off that motion, the phonons' mean energy is 20 meV, and so the Huang–Rhys factor is 169. The two states' parabolas cross 0.00 eV up, which is the classical barrier to capture without light. Any error in HSE06's gap passes into these energies.", "At a charge of +1, but for the move of the valence-band top to HSE06's, holes are bound hardly more deeply than in the perfect crystal, if at all, and may lie on the host. So that charge isn't counted. Whether a charge more positive than 0 is stable isn't known, since that turns on an energy that this method can't give.", "These numbers aren't settled, and are only for information. With the Fermi level at the valence-band top, the formation energy came out at 3.87 eV at a charge of +2 and 5.00 eV at +1. Counted from the valence-band top, the runs put the level (+2/+1) at 1.13 eV and the level (+1/0) at 1.56 eV.", "O₂ is taken as no richer than at 1000 K and 1 bar, and all else is at 0 K. With the Fermi level less than 1.68 eV below the conduction-band bottom its energy is below zero, so it would form until it had pushed the Fermi level back.", "Each charge's spin was chosen at a k-point that splits degenerate levels, and in PBEsol unless another came close there, so a higher one may be the true one. This Na has no valence electron left to give once the defect's charge is −4, so at 0 the further holes are on the host's atoms. Only the nearest neighbours are listed, so longer bonds may be left out. In such a compound of Ta, HSE06's gap may be too wide as well as too narrow, and the levels' depths err with it. The edges' error also passes into the formation energies of charged states, and of those with a shallow or localised carrier.", "The remaining notes are on the crystal's structure and ground state.", "The ground state's band edges weren't searched for again with spin–orbit coupling, so its gap with that may be too wide."], "on_the_method": {"known_error": "This sort of defect wasn't checked systematically, but donors' levels deeper than 0.1 eV were 0.4 eV from measured ones on average, and anion vacancies' 0.6 eV; formation energies were 0.5 eV off for Schottky and Frenkel pairs, nearly all in halides, and a like calculation of neutral oxygen vacancies was 0.8 eV off."}}, "run_times": {"this_property": ["Our DFT code, r²SCAN single point (34 atoms, 32 k-points): 26 s on 4 vCPUs (Intel Xeon).", "Our DFT code, HSE06 single point (34 atoms, 16 k-points): 34 s on 16 vCPUs (AMD EPYC).", "Our DFT code, r²SCAN single point with band energies (34 atoms, 50 k-points, bands at 4 k-points): 13 s on 4 vCPUs (AMD EPYC).", "Our DFT code, r²SCAN DFPT Γ-point phonons, permittivity and Born charges with their ground state (34 atoms, 32 k-points, further k-points of its own for the field's response): 93 s on 16 vCPUs (AMD EPYC).", "pydefect, finite-size charge corrections, 32 runs: 2 to 3 s each on 4 vCPUs, summing to 72 s.", "Its runs, timed or not, include those on the perfect crystal, and any on an element, but not those behind its hull of competing phases."]}}